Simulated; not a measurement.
{"material": "amorphous Ga₀.₆Zn₀.₄O₁.₃ on Si", "family": "amorphous insulators on silicon, germanium and other cubic channels", "design": {"channel": "Si", "host": "Ga", "guest": "Zn", "share": 0.4, "nitrogen": 0}, "what": "one cell of amorphous Ga₀.₆Zn₀.₄O₁.₃", "formula": "Ga34Zn23O74", "method": "Quenched from the melt with the learned potential PET-MAD, which also gave the vibrations, and relaxed with its cell in r²SCAN (our DFT code). The gap with vibrations is from one snapshot, so its difference from the gap at rest is noisy. A gap is at Γ. It passes over one filled level for every 20 anions, and up to as many empty ones that are spread over fewer than ten atoms. The optical permittivity is from r²SCAN in VASP.", "check_against_measurements": {"summary": "This method failed its check, against internal photoemission from one group on 12 channels and photoemission from seven groups on silicon. Between channels, a change in the insulator's conduction edge over the channel's valence edge was 0.68 eV off (root mean square), where 0.5 was allowed and predicting no change gives 0.70. A change of insulator was 0.69 eV off for electrons, against 0.64, and 0.87 for holes, against 0.92. Without silica, both were about twice as far off as predicting no change. Against internal photoemission, the conduction edges of insulators other than silica lay 0.5 eV too low on silicon, on average, and 0.5 eV too high on germanium. Barriers for holes were 0.7 eV too high on average, and Al₂O₃'s and HfO₂'s on silicon 0.9 to 2.3 eV too high. Nine of the alloy channels weren't compared, SiGe among them. The channel's gap, which the barrier for electrons subtracts, is unchecked, as are the density, the permittivity and the bonds.", "properties": {}}, "caveats": ["By our own rule, a cell is partly crystallised if its cations' strongest Bragg peak is over half a perfect crystal's. Glassy ones have 0.15 to 0.4 of it, and some lie between.", "The hybrid's gaps of these glasses can miss those of real films by about 2 eV either way. Silica's is 9.9 eV against a measured 8.9 (Afanas'ev and Stesmans, 2000)."], "quench_ps": 14.7, "partly_crystallised": false, "density_g_cm3": 5.181, "optical_permittivity_zz": 3.701, "gap_ev": {"r2scan": 2.086, "hse06": 3.3, "dielectric_dependent_pbe0": 4.232, "dielectric_dependent_pbe0_with_vibrations": 4.102}, "cations": {"Ga": {"anions_around": 4.382, "median_bond_angstrom": 1.871}, "Zn": {"anions_around": 4.087, "median_bond_angstrom": 1.981}}, "largest_force_left_ev_angstrom": 0.037, "structure_from_learned_potential": {"lattice_angstrom": [[11.728, 0.0, 0.0], [0.0, 11.728, 0.0], [0.0, 0.0, 11.728]], "sites_fractional": [["O", 0.2782, 0.6686, 0.7873], ["Ga", 0.638, 0.0465, 0.0693], ["Ga", 0.9617, 0.8225, 0.6808], ["Zn", 0.2485, 0.802, 0.1072], ["O", 0.0358, 0.0558, 0.2895], ["O", 0.2157, 0.9694, 0.1581], ["O", 0.4012, 0.9288, 0.3402], ["O", 0.7394, 0.0438, 0.928], ["Ga", 0.6936, 0.9516, 0.3065], ["O", 0.1417, 0.295, 0.8521], ["Ga", 0.1779, 0.5956, 0.2334], ["O", 0.4504, 0.663, 0.3635], ["O", 0.6622, 0.2912, 0.807], ["Zn", 0.0912, 0.01, 0.7828], ["O", 0.64, 0.3138, 0.2649], ["O", 0.3576, 0.6021, 0.5792], ["O", 0.3174, 0.1354, 0.3099], ["Zn", 0.9896, 0.2156, 0.8596], ["Ga", 0.7859, 0.3552, 0.2305], ["O", 0.3728, 0.8968, 0.8073], ["O", 0.5946, 0.8308, 0.2829], ["O", 0.0063, 0.8283, 0.5195], ["Zn", 0.9097, 0.982, 0.2097], ["O", 0.2166, 0.6578, 0.3775], ["O", 0.3802, 0.0276, 0.5654], ["Ga", 0.9841, 0.5214, 0.6587], ["O", 0.124, 0.2688, 0.3708], ["O", 0.872, 0.2531, 0.9692], ["Ga", 0.2327, 0.8111, 0.8191], ["Ga", 0.445, 0.0679, 0.4119], ["Ga", 0.5071, 0.8354, 0.8974], ["Zn", 0.8622, 0.4004, 0.4803], ["O", 0.235, 0.4199, 0.6457], ["Zn", 0.598, 0.6074, 0.8387], ["Zn", 0.7135, 0.5971, 0.0931], ["O", 0.0523, 0.0619, 0.6216], ["Ga", 0.9219, 0.5715, 0.271], ["Ga", 0.9874, 0.1936, 0.3555], ["O", 0.4, 0.7742, 0.148], ["Ga", 0.2725, 0.2914, 0.2897], ["O", 0.1979, 0.2896, 0.1402], ["O", 0.6234, 0.2029, 0.0378], ["Ga", 0.8975, 0.0915, 0.6506], ["Ga", 0.2174, 0.0677, 0.5813], ["Zn", 0.6671, 0.0182, 0.7813], ["O", 0.2664, 0.4759, 0.9531], ["O", 0.7502, 0.0166, 0.1762], ["Zn", 0.5857, 0.334, 0.428], ["O", 0.5064, 0.0719, 0.7476], ["Ga", 0.4623, 0.9269, 0.6728], ["O", 0.7284, 0.3052, 0.5215], ["O", 0.0213, 0.434, 0.0229], ["O", 0.9636, 0.6756, 0.3788], ["Ga", 0.4511, 0.6368, 0.2009], ["O", 0.7629, 0.427, 0.0918], ["Ga", 0.8561, 0.639, 0.8632], ["Zn", 0.1988, 0.2088, 0.9921], ["Ga", 0.3433, 0.5599, 0.4288], ["Ga", 0.5009, 0.5449, 0.6222], ["Ga", 0.199, 0.0265, 0.3028], ["O", 0.5934, 0.8688, 0.7687], ["Zn", 0.3415, 0.4126, 0.082], ["O", 0.5251, 0.8399, 0.5524], ["O", 0.8397, 0.9034, 0.3488], ["O", 0.122, 0.7104, 0.1468], ["O", 0.0163, 0.4029, 0.5447], ["O", 0.3425, 0.1277, 0.9836], ["O", 0.918, 0.2716, 0.2369], ["O", 0.4814, 0.6882, 0.9321], ["Ga", 0.7612, 0.6475, 0.607], ["Zn", 0.8736, 0.9216, 0.9234], ["O", 0.7403, 0.054, 0.6348], ["O", 0.0826, 0.0908, 0.9392], ["Zn", 0.7225, 0.1462, 0.4902], ["O", 0.1794, 0.9839, 0.4504], ["Ga", 0.5619, 0.3256, 0.1269], ["O", 0.0599, 0.4962, 0.2563], ["O", 0.8888, 0.2237, 0.7319], ["O", 0.5005, 0.4084, 0.0094], ["O", 0.7176, 0.6459, 0.937], ["O", 0.9674, 0.9205, 0.071], ["O", 0.8985, 0.6742, 0.7093], ["O", 0.5222, 0.0542, 0.1919], ["O", 0.2807, 0.415, 0.3989], ["O", 0.3229, 0.5448, 0.1917], ["Ga", 0.0937, 0.7051, 0.4625], ["O", 0.4125, 0.3012, 0.1924], ["Zn", 0.5121, 0.3517, 0.8532], ["O", 0.492, 0.2072, 0.4748], ["Ga", 0.3731, 0.0941, 0.8352], ["Ga", 0.4845, 0.8114, 0.4054], ["O", 0.5921, 0.5737, 0.2027], ["O", 0.8606, 0.6509, 0.1542], ["O", 0.1938, 0.859, 0.962], ["Ga", 0.1639, 0.3563, 0.5052], ["O", 0.3918, 0.2559, 0.7726], ["O", 0.6237, 0.6299, 0.6743], ["O", 0.5451, 0.92, 0.0251], ["O", 0.6258, 0.0247, 0.4277], ["O", 0.2396, 0.0881, 0.7486], ["Zn", 0.392, 0.1391, 0.1406], ["Ga", 0.4831, 0.9013, 0.1834], ["Ga", 0.8716, 0.4104, 0.9803], ["O", 0.8628, 0.4823, 0.8449], ["Zn", 0.4556, 0.1881, 0.6295], ["O", 0.7354, 0.6673, 0.4482], ["Ga", 0.2226, 0.5734, 0.6782], ["Ga", 0.732, 0.2088, 0.9192], ["Ga", 0.2419, 0.2823, 0.725], ["O", 0.8282, 0.4954, 0.6167], ["O", 0.231, 0.2248, 0.5749], ["O", 0.9297, 0.7615, 0.9218], ["Zn", 0.6758, 0.9113, 0.5678], ["Ga", 0.1224, 0.4503, 0.9049], ["O", 0.8968, 0.1268, 0.4685], ["O", 0.0999, 0.6188, 0.5887], ["Ga", 0.1121, 0.9717, 0.0367], ["O", 0.4798, 0.4948, 0.7725], ["Zn", 0.7723, 0.3444, 0.6933], ["Zn", 0.0103, 0.9867, 0.465], ["Zn", 0.3727, 0.5766, 0.8865], ["O", 0.8169, 0.4705, 0.3351], ["Ga", 0.8548, 0.7763, 0.4362], ["Zn", 0.9763, 0.7405, 0.077], ["O", 0.9145, 0.9576, 0.7633], ["O", 0.5336, 0.4838, 0.477], ["Zn", 0.0502, 0.356, 0.169], ["Zn", 0.6326, 0.5743, 0.3652], ["O", 0.0849, 0.5309, 0.7804], ["O", 0.8031, 0.8141, 0.5874], ["O", 0.1152, 0.8527, 0.7284]]}, "structure_after_r2scan": {"lattice_angstrom": [[11.633, -0.08, 0.018], [-0.08, 12.086, -0.043], [0.018, -0.043, 11.53]], "sites_fractional": [["O", 0.2687, 0.6657, 0.7941], ["Ga", 0.6388, 0.0488, 0.0681], ["Ga", 0.9588, 0.8165, 0.6822], ["Zn", 0.2458, 0.8049, 0.1055], ["O", 0.0393, 0.0538, 0.2932], ["O", 0.2155, 0.9659, 0.1585], ["O", 0.3947, 0.934, 0.3355], ["O", 0.7416, 0.0515, 0.929], ["Ga", 0.6917, 0.9539, 0.3097], ["O", 0.142, 0.2945, 0.8531], ["Ga", 0.1781, 0.5968, 0.2286], ["O", 0.4504, 0.6695, 0.3645], ["O", 0.6614, 0.2891, 0.8062], ["Zn", 0.0895, 0.0021, 0.7812], ["O", 0.6416, 0.3163, 0.268], ["O", 0.3557, 0.6052, 0.5783], ["O", 0.3193, 0.1383, 0.3094], ["Zn", 0.9903, 0.2111, 0.8563], ["Ga", 0.7894, 0.3539, 0.2342], ["O", 0.3767, 0.8802, 0.7974], ["O", 0.59, 0.8376, 0.2818], ["O", 0.0089, 0.8256, 0.5172], ["Zn", 0.91, 0.9822, 0.2118], ["O", 0.2168, 0.6575, 0.3757], ["O", 0.384, 0.0388, 0.561], ["Ga", 0.9808, 0.517, 0.6635], ["O", 0.1241, 0.2674, 0.3739], ["O", 0.8753, 0.2586, 0.9677], ["Ga", 0.2325, 0.8087, 0.8153], ["Ga", 0.4522, 0.0744, 0.4061], ["Ga", 0.5079, 0.8348, 0.8909], ["Zn", 0.8649, 0.397, 0.4796], ["O", 0.2428, 0.4253, 0.6424], ["Zn", 0.5971, 0.6066, 0.8363], ["Zn", 0.7131, 0.5888, 0.0922], ["O", 0.0515, 0.0599, 0.6222], ["Ga", 0.9233, 0.5705, 0.269], ["Ga", 0.9885, 0.1872, 0.359], ["O", 0.3987, 0.777, 0.1453], ["Ga", 0.2748, 0.2906, 0.2922], ["O", 0.198, 0.2919, 0.1431], ["O", 0.6238, 0.2032, 0.04], ["Ga", 0.8942, 0.0854, 0.6462], ["Ga", 0.2183, 0.074, 0.5848], ["Zn", 0.664, 0.0307, 0.7835], ["O", 0.2732, 0.4705, 0.9505], ["O", 0.7505, 0.0165, 0.1768], ["Zn", 0.5854, 0.3386, 0.4307], ["O", 0.5018, 0.0736, 0.7527], ["Ga", 0.4535, 0.9376, 0.6682], ["O", 0.7304, 0.2992, 0.519], ["O", 0.0259, 0.431, 0.0294], ["O", 0.965, 0.6817, 0.3689], ["Ga", 0.4511, 0.645, 0.1981], ["O", 0.7631, 0.4227, 0.0937], ["Ga", 0.8572, 0.6379, 0.8661], ["Zn", 0.1917, 0.21, 0.9976], ["Ga", 0.3411, 0.5619, 0.4249], ["Ga", 0.4983, 0.5483, 0.6201], ["Ga", 0.2087, 0.0222, 0.3055], ["O", 0.6009, 0.8789, 0.7667], ["Zn", 0.3478, 0.4149, 0.0847], ["O", 0.5187, 0.8488, 0.5513], ["O", 0.8362, 0.9023, 0.3512], ["O", 0.1233, 0.7063, 0.1392], ["O", 0.0161, 0.3982, 0.5523], ["O", 0.3364, 0.1326, 0.9875], ["O", 0.9186, 0.2688, 0.2434], ["O", 0.4837, 0.6914, 0.9283], ["Ga", 0.7647, 0.6376, 0.605], ["Zn", 0.873, 0.922, 0.9236], ["O", 0.7363, 0.0427, 0.6303], ["O", 0.0802, 0.0903, 0.9397], ["Zn", 0.717, 0.1425, 0.492], ["O", 0.1839, 0.9855, 0.4552], ["Ga", 0.5663, 0.3257, 0.1271], ["O", 0.0624, 0.4979, 0.2603], ["O", 0.8826, 0.2133, 0.7317], ["O", 0.5074, 0.41, 0.0112], ["O", 0.7166, 0.6411, 0.9364], ["O", 0.9676, 0.9183, 0.0715], ["O", 0.9011, 0.6658, 0.7085], ["O", 0.5186, 0.0542, 0.186], ["O", 0.2798, 0.417, 0.3977], ["O", 0.3253, 0.5486, 0.1904], ["Ga", 0.0924, 0.7027, 0.462], ["O", 0.4148, 0.3037, 0.1937], ["Zn", 0.5158, 0.3575, 0.8525], ["O", 0.4886, 0.2161, 0.4735], ["Ga", 0.3698, 0.1085, 0.8374], ["Ga", 0.476, 0.8189, 0.4025], ["O", 0.5895, 0.5786, 0.2015], ["O", 0.8651, 0.6409, 0.1454], ["O", 0.194, 0.8637, 0.9583], ["Ga", 0.1639, 0.3569, 0.5067], ["O", 0.3913, 0.2585, 0.7736], ["O", 0.6219, 0.6363, 0.6693], ["O", 0.5464, 0.9211, 0.0195], ["O", 0.615, 0.0398, 0.4142], ["O", 0.2439, 0.0691, 0.7498], ["Zn", 0.3943, 0.1451, 0.142], ["Ga", 0.4804, 0.9046, 0.1781], ["Ga", 0.8758, 0.4109, 0.9825], ["O", 0.8691, 0.4863, 0.8492], ["Zn", 0.457, 0.189, 0.6291], ["O", 0.741, 0.6624, 0.4455], ["Ga", 0.2198, 0.5738, 0.6776], ["Ga", 0.734, 0.2121, 0.9207], ["Ga", 0.2448, 0.2985, 0.7271], ["O", 0.8237, 0.4891, 0.6176], ["O", 0.2248, 0.2279, 0.5843], ["O", 0.9251, 0.7645, 0.9181], ["Zn", 0.6738, 0.8832, 0.6074], ["Ga", 0.1255, 0.4468, 0.9089], ["O", 0.8938, 0.1211, 0.4702], ["O", 0.0958, 0.6128, 0.5856], ["Ga", 0.113, 0.9729, 0.0349], ["O", 0.4806, 0.4955, 0.7712], ["Zn", 0.7709, 0.3339, 0.6872], ["Zn", 0.0143, 0.9808, 0.4658], ["Zn", 0.3714, 0.5815, 0.8888], ["O", 0.8234, 0.4686, 0.336], ["Ga", 0.8552, 0.7761, 0.4336], ["Zn", 0.9757, 0.7429, 0.0753], ["O", 0.9127, 0.9521, 0.7614], ["O", 0.5317, 0.4862, 0.4744], ["Zn", 0.0519, 0.3564, 0.18], ["Zn", 0.6247, 0.5822, 0.3663], ["O", 0.0887, 0.522, 0.781], ["O", 0.8082, 0.804, 0.5907], ["O", 0.1124, 0.8476, 0.7266]]}, "run_times": ["r²SCAN and HSE06 on the channel's crystal in our DFT code (8 atoms): 26 s on 16 vCPUs (Intel Xeon).", "melt, quench and vibrations of the glass with PET-MAD, 6 runs (131 atoms): 2,308 to 2,856 s each on 4 vCPUs (AMD EPYC).", "r²SCAN relaxation of the glass in our DFT code, 6 runs (131 atoms): 234 to 1,365 s each on 16 vCPUs (AMD EPYC, Intel Xeon).", "levels of the glass in our DFT code, once with HSE06 and twice with dielectric-dependent PBE0, 6 runs (131 atoms): 646 to 1,236 s each on 16 vCPUs (Intel Xeon).", "melt and quench of the insulator on the channel with PET-MAD, 10 runs (242 atoms): 723 to 1,331 s each on 16 vCPUs (AMD EPYC, Intel Xeon).", "r²SCAN relaxation of the stack in our DFT code, 10 runs (242 atoms): 180 to 331 s each on 16 vCPUs (AMD EPYC, Intel Xeon)."]}